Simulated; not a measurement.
{"reaction": "Ru(acac)3 + H2O → Ru(OH)(acac)2 + Hacac", "what": "Exchange of acac in tris(acetylacetonato)ruthenium with H2O, in the gas", "ligands": {"acac": "acetylacetonato", "OH": "hydroxo"}, "about": "Each species is calculated as one uncharged molecule in vacuum, in its lowest form found, whatever its form in a real solid, liquid or vapour. Molecules are chosen to fill series, and some have never been made.", "series": ["Exchange of acac in M(acac)3 with H2O, in the gas", "Exchange of X in RuX3 with H2O, in the gas", "Exchange of acac in Ru(acac)3 with a co-reactant, in the gas"], "method": {"program": "The DFT code, in Gaussian basis sets, with all electrons and scalar relativity (X2C).", "structures": "Shapes, conformers and spins were searched with the learned potential OrbMol-v2. The lowest few of each spin were then relaxed in PBE0-D3(BJ), which also gave the harmonic vibrations. That used x2c-TZVPPall on C and H, and the energies' basis on other atoms.", "energies": "Single points on those structures, each with a search for lower electronic states, in x2c-TZVPPall (quadruple zeta from K on) with added diffuse functions, and with no counterpoise correction. Open shells are unrestricted, and so is a singlet where that lowers it. Each species has the spin that is lowest in ωB97M-V, which is the main method. ωB97M(2) is a double hybrid. Its second-order term can fail badly for a partly filled d shell, above all in the first row.", "thermal_terms": "An ideal gas at 1 bar, of rigid rotors with PBE0-D3(BJ)'s unscaled harmonic vibrations. The entropy of modes under about 100 cm⁻¹ is damped by Grimme's formula. Only one conformer counts, so entropies and free energies of floppy molecules are rough. All the methods share these terms, and the spin–orbit shift.", "charges_and_bond_orders": "Intrinsic charges and spin populations come from the DFT code's own form of intrinsic atomic orbitals, and bond orders are Wiberg–Mayer indices in similar orbitals.", "spin_orbit_coupling": "Its shift is that of self-consistent two-component PBE0, in a triple-zeta basis with spin–orbit core potentials on heavy atoms. A light degenerate radical has its first-order lowering instead, and a free F, Cl or Br atom has its hydride's shift plus that lowering (an atom's from the DFT code's built-in PBE atom)."}, "check_against_measurements": "This reaction counts as unchecked, as the check had too few cases like it. On 30 measured exchange enthalpies (nearly all the mean, per ligand, of replacing all of a centre's halides, methyls or hydrides with HF or water), ωB97M-V is off by a mean of 5 kJ/mol (11%), and passes the marks that were set beforehand.", "check_of_the_search": "Of 139 random reactions that were searched again, with 2.5 times the effort and other random starts, 0 of 263 species and 2 of 32 saddles came out over 4 kJ/mol lower. The largest fall in a barrier was 41 kJ/mol (13%). The reaction enthalpies moved by a mean of 0.1 kJ/mol (0.04%). That leaves out 1 whose repeat hadn't ended.", "products_less_reactants": {"enthalpy_at_298_K_kJ_per_mol": {"ωB97M-V": 144.4, "PBE0-D3(BJ)": 130.9, "r²SCAN-D4": 142.9, "ωB97M(2)": 151.8}, "agreement": "The 4 values agree on its sign. They span 21 kJ/mol, or 14% of ωB97M-V's.", "its_parts_kJ_per_mol": {"ωB97M-V electronic energy": 143.5, "spin–orbit shift": 0.7, "PBE0-D3(BJ) zero-point energy": 4.4, "heating to 298 K": -4.2}, "PBE0-D3(BJ)_entropy_at_298_K_J_per_mol_K": 63, "ωB97M-V_Gibbs_energy_at_1_bar_kJ_per_mol": {"298 K": 126, "500 K": 111, "700 K": 97}, "D3(BJ)_dispersion's_part_of_PBE0's_value_kJ_per_mol": 12.3}, "barrier": {"path": "One step, in the reactant's spin, in which one molecule of the co-reactant binds to the centre, and passes a hydrogen to the leaving ligand's donor atom. No other mechanism was searched, and one may be faster. Any complex of the two reactants isn't calculated here. Where a Lewis acid meets a base such as NH3 or H2O, the barrier from their complex can be higher by 100 kJ/mol or more.", "search": "It's the lowest found in 32 tries with the learned potential OrbMol-v2, refined in PBE0-D3(BJ). Only the potential's own saddle, which lies close by, was followed downhill to both sides.", "check_against_measurements": "This kind of step is unchecked, as the check had no such case. A check on 9 measured activation energies (of β-hydride elimination from alkyls of B, Al and Ga, and of the decay of SiH4, Si2H6 and GeH4) missed its marks, as only 5 gave a saddle in PBE0. With ωB97M-V added for such saddles, 9 of the same cases give one, and ωB97M-V is off by a mean of 10 kJ/mol (6.3%), and most on Si2H6, whose saddle lies under its products. Its changes between like molecules are 83% off, and too few are clear for a verdict.", "notes": ["In enthalpy the saddle lies below the separate products, so parting those takes more than this barrier."], "from_the_separate_reactants_to_the_saddle_without_tunnelling": {"enthalpy_at_298_K_kJ_per_mol": {"ωB97M-V": 87.3, "PBE0-D3(BJ)": 88.2, "r²SCAN-D4": 88.3, "ωB97M(2)": 93.9}, "agreement": "The 4 values agree on its sign. They span 7 kJ/mol, or 8% of ωB97M-V's.", "its_parts_kJ_per_mol": {"ωB97M-V electronic energy": 92.8, "spin–orbit shift": 0.6, "PBE0-D3(BJ) zero-point energy": -1.1, "heating to 298 K": -5.0}, "PBE0-D3(BJ)_entropy_at_298_K_J_per_mol_K": -147, "ωB97M-V_Gibbs_energy_at_1_bar_kJ_per_mol": {"298 K": 131, "500 K": 162, "700 K": 192}, "D3(BJ)_dispersion's_part_of_PBE0's_value_kJ_per_mol": -7.9}, "saddle_in_PBE0-D3(BJ)": {"imaginary_wavenumber_cm⁻¹": 984, "breaking": [{"bond": "O–H", "length_Å": 1.343, "order": 0.32}, {"bond": "Ru–O", "length_Å": 2.116, "order": 0.3}], "forming": [{"bond": "O–H", "length_Å": 1.139, "order": 0.47}, {"bond": "Ru–O", "length_Å": 1.992, "order": 0.55}], "moving_hydrogen's_intrinsic_charge_e": 0.39, "centre's_intrinsic_charge_e": 1.26, "atoms_Å": "Ru 0.000 0.000 0.000; C -0.973 -3.321 0.775; C 0.357 -2.863 1.259; O 0.463 -1.544 1.371; C 1.347 -3.716 1.603; C 2.643 -3.326 2.135; C 3.580 -4.462 2.471; O 2.981 -2.168 2.320; H -1.157 -2.925 -0.225; H -1.756 -2.924 1.426; H -1.035 -4.407 0.758; H 1.141 -4.774 1.501; H 4.516 -4.065 2.857; H 3.125 -5.122 3.213; H 3.774 -5.065 1.580; C -4.236 0.208 -0.449; C -2.868 0.491 0.091; O -1.954 -0.272 -0.358; C -2.696 1.504 1.032; C -1.509 1.798 1.716; C -1.522 2.835 2.797; O -0.391 1.238 1.529; H -4.985 0.893 -0.058; H -4.213 0.275 -1.539; H -4.517 -0.816 -0.197; H -3.575 2.061 1.318; H -0.831 3.637 2.530; H -2.513 3.252 2.960; H -1.157 2.391 3.725; C -0.117 2.826 -3.147; C 0.008 1.507 -2.447; O -0.059 1.583 -1.180; C 0.201 0.347 -3.197; C 0.408 -0.943 -2.699; C 0.677 -2.067 -3.651; O 0.409 -1.275 -1.475; H -0.097 2.721 -4.230; H 0.701 3.477 -2.834; H -1.048 3.308 -2.844; H 0.239 0.464 -4.270; H 0.658 -1.744 -4.689; H 1.652 -2.500 -3.423; H -0.067 -2.852 -3.500; O 1.917 0.020 0.543; H 1.471 -1.023 1.263; H 2.149 0.779 1.083"}}, "rates": {"method": "Transition-state theory for this one path, with no tunnelling or recrossing, for a free precursor molecule in 100 Pa of the co-reactant. It's capped where the step or its reverse would outrun the collisions of hard spheres 5 Å across. Where the two bind by over about 90 kJ/mol, most of the precursor can be held as their complex, and reacts more slowly than this. It's the forward rate alone, in the high-pressure limit, so a small molecule at a reactor's pressure can be far slower, and a surface far faster. The rates aren't checked against measurements, and an error of 10 kJ/mol changes one 8-fold at 300 °C. The methods share their entropies, whose error can be tenfold too, and isn't in the spread.", "200 °C": {"log10_of_the_rate_per_s": {"ωB97M-V": -7.4, "PBE0-D3(BJ)": -7.5, "r²SCAN-D4": -7.5, "ωB97M(2)": -8.2}, "spread_across_methods_in_powers_of_ten": 0.7, "in_ωB97M-V": {"set_by": "the saddle", "ΔH_kJ_per_mol": 87, "log10_of_the_prefactor_of_exp(−ΔH/RT)_per_s": 2.2}}, "300 °C": {"log10_of_the_rate_per_s": {"ωB97M-V": -5.7, "PBE0-D3(BJ)": -5.8, "r²SCAN-D4": -5.8, "ωB97M(2)": -6.3}, "spread_across_methods_in_powers_of_ten": 0.6, "in_ωB97M-V": {"set_by": "the saddle", "ΔH_kJ_per_mol": 88, "log10_of_the_prefactor_of_exp(−ΔH/RT)_per_s": 2.3}}, "400 °C": {"log10_of_the_rate_per_s": {"ωB97M-V": -4.5, "PBE0-D3(BJ)": -4.5, "r²SCAN-D4": -4.6, "ωB97M(2)": -5.0}, "spread_across_methods_in_powers_of_ten": 0.5, "in_ωB97M-V": {"set_by": "the saddle", "ΔH_kJ_per_mol": 88, "log10_of_the_prefactor_of_exp(−ΔH/RT)_per_s": 2.4}}}, "species": [{"species": "Ru(acac)3", "name": "tris(acetylacetonato)ruthenium", "formula": "C15H21O6Ru", "spin": "doublet", "⟨S²⟩_in_ωB97M-V": 0.754, "spins_tried": ["doublet", "quartet", "sextet"], "starts_relaxed": {"by the learned potential": 46, "by DFT, until clearly higher": 5}, "in_PBE0-D3(BJ)": {"bonds_to_the_centre": [{"ligand": "acac", "count": 2, "binds": "by 2 of its 2 possible donor atoms", "distances_Å": {"Ru–O": [1.992, 2.015]}, "sum_of_those_bonds'_orders": 0.89, "ligand's_intrinsic_charge_e": -0.42}, {"ligand": "acac", "count": 1, "binds": "by 2 of its 2 possible donor atoms", "distances_Å": {"Ru–O": [1.997, 1.998]}, "sum_of_those_bonds'_orders": 0.91, "ligand's_intrinsic_charge_e": -0.43}], "angles_degrees": {"O–Ru–O": [88, 89, 90, 91, 92, 94, 177, 178]}, "centre's_charge_e": {"intrinsic": 1.28, "Bader": 1.72}, "centre's_intrinsic_spin_population": 0.88, "dipole_moment_D": 0.67, "highest_filled_level_eV": -5.44, "orbital_gap_eV": 3.17, "zero_point_energy_kJ_per_mol": 894.8, "entropy_at_298_K_J_per_mol_K": 703, "strongest_harmonic_infrared_bands_[cm⁻¹,km/mol]": [[1308, 147], [1449, 367], [1473, 187], [1572, 1005], [1629, 1172]], "atoms_Å": "Ru 0.000 0.000 0.000; C 0.196 -4.225 -0.427; C 0.521 -2.854 0.081; O -0.286 -1.948 -0.304; C 1.616 -2.674 0.919; C 1.974 -1.474 1.554; C 3.116 -1.472 2.525; O 1.399 -0.363 1.404; H 0.167 -4.205 -1.518; H -0.802 -4.505 -0.085; H 0.914 -4.971 -0.095; H 2.200 -3.550 1.160; H 3.893 -0.799 2.158; H 2.772 -1.077 3.483; H 3.537 -2.464 2.672; C -3.201 0.790 2.716; C -2.027 1.035 1.817; O -1.442 -0.003 1.407; C -1.656 2.356 1.520; C -0.537 2.740 0.790; C -0.203 4.194 0.658; O 0.287 1.960 0.212; H -3.610 1.711 3.125; H -3.978 0.271 2.150; H -2.900 0.129 3.530; H -2.252 3.143 1.958; H -0.140 4.453 -0.400; H -0.935 4.833 1.147; H 0.783 4.376 1.092; C -2.418 0.765 -3.418; C -1.200 0.501 -2.585; O -1.428 0.377 -1.344; C 0.048 0.413 -3.209; C 1.277 0.167 -2.591; C 2.520 0.118 -3.427; O 1.469 -0.027 -1.353; H -2.181 0.887 -4.472; H -2.916 1.665 -3.051; H -3.119 -0.063 -3.297; H 0.064 0.550 -4.280; H 2.314 0.263 -4.486; H 3.212 0.890 -3.084; H 3.014 -0.845 -3.281"}}, {"species": "H2O", "name": "water", "formula": "H2O", "smiles": "O", "spin": "singlet"}, {"species": "Ru(OH)(acac)2", "name": "bis(acetylacetonato)(hydroxo)ruthenium", "formula": "C10H15O5Ru", "spin": "doublet", "⟨S²⟩_in_ωB97M-V": 0.755, "spins_tried": ["doublet", "quartet", "sextet"], "starts_relaxed": {"by the learned potential": 46, "by DFT, until clearly higher": 6}, "in_PBE0-D3(BJ)": {"bonds_to_the_centre": [{"ligand": "OH", "count": 1, "distances_Å": {"Ru–O": 1.871}, "bond_order": 1.0, "relaxed_force_constant_N_per_m": 382, "ligand's_intrinsic_charge_e": -0.33}, {"ligand": "acac", "count": 2, "binds": "by 2 of its 2 possible donor atoms", "distances_Å": {"Ru–O": [1.998, 2.005]}, "sum_of_those_bonds'_orders": 0.89, "ligand's_intrinsic_charge_e": -0.45}], "angles_degrees": {"O–Ru–O": [87, 92, 93, 94, 95, 171, 176]}, "centre's_charge_e": {"intrinsic": 1.22, "Bader": 1.59}, "centre's_intrinsic_spin_population": 0.83, "dipole_moment_D": 1.59, "highest_filled_level_eV": -5.7, "orbital_gap_eV": 3.7, "zero_point_energy_kJ_per_mol": 633.1, "entropy_at_298_K_J_per_mol_K": 588, "strongest_harmonic_infrared_bands_[cm⁻¹,km/mol]": [[468, 89], [1444, 303], [1473, 114], [1577, 736], [1615, 739]], "atoms_Å": "Ru 0.000 0.000 0.000; O -1.349 0.533 -1.182; H -0.962 0.562 -2.064; C 2.351 3.442 -0.893; C 1.325 2.579 -0.225; O 1.302 1.374 -0.638; C 0.514 3.121 0.769; C -0.413 2.424 1.554; C -1.166 3.157 2.622; O -0.693 1.193 1.454; H 2.180 3.438 -1.971; H 3.342 3.017 -0.724; H 2.332 4.466 -0.526; H 0.648 4.170 0.990; H -2.201 3.282 2.295; H -0.742 4.137 2.830; H -1.185 2.558 3.532; C -2.088 -3.547 1.110; C -1.183 -2.635 0.341; O -1.072 -1.467 0.831; C -0.541 -3.111 -0.804; C 0.401 -2.421 -1.571; C 1.044 -3.109 -2.738; O 0.795 -1.230 -1.374; H -3.090 -3.113 1.138; H -2.137 -4.544 0.679; H -1.739 -3.613 2.142; H -0.758 -4.128 -1.097; H 0.776 -4.162 -2.797; H 0.734 -2.611 -3.659; H 2.127 -3.008 -2.667"}}, {"species": "Hacac", "name": "acetylacetone (enol)", "formula": "C5H8O2", "smiles": "CC(=O)/C=C(/C)O", "spin": "singlet"}], "run_times": ["search over shapes, conformers and spins, with the learned potential OrbMol-v2, 4 runs (3 to 43 atoms): 13 to 399 s each on 4 vCPUs (AMD EPYC, Intel Xeon).", "PBE0-D3(BJ) relaxations and vibrations, in the DFT code (43 atoms): 1,766 s on 32 vCPUs (AMD EPYC).", "single points in four functionals, with PBE0's charges and bond orders, in the DFT code, 2 runs (43 to 46 atoms): 400 to 419 s each on 32 vCPUs (AMD EPYC).", "PBE0-D3(BJ) relaxations and vibrations, in the DFT code, 2 runs (3 to 15 atoms): 7 to 47 s each on 4 vCPUs (AMD EPYC).", "single points in four functionals, with PBE0's charges and bond orders, in the DFT code, 2 runs (3 to 15 atoms): 13 to 66 s each on 4 vCPUs (AMD EPYC).", "PBE0-D3(BJ) relaxations and vibrations, in the DFT code (31 atoms): 2,557 s on 16 vCPUs (AMD EPYC).", "single points in four functionals, with PBE0's charges and bond orders, in the DFT code (31 atoms): 368 s on 16 vCPUs (AMD EPYC).", "PBE0 single points without and with spin–orbit coupling, in the DFT code, 3 runs (31 to 46 atoms): 146 to 308 s each on 16 vCPUs (AMD EPYC).", "PBE0 single points without and with spin–orbit coupling, in the DFT code, 2 runs (3 to 15 atoms): 3 to 7 s each on 4 vCPUs (AMD EPYC).", "search for the saddle point, with the learned potential OrbMol-v2 (46 atoms): 1,812 s on 4 vCPUs (AMD EPYC).", "PBE0-D3(BJ) saddle search and vibrations, in the DFT code (46 atoms): 1,004 s on 32 vCPUs (AMD EPYC)."]}